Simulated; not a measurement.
{"formula": "AuAlS2", "space_group": "R-3m", "property": "electronic permittivity and Born charges", "method": {"name": "HSE06 perturbation theory, with the ions held, on the structure from r²SCAN", "program": "dft", "known_error": "In our tests of HSE06 on 19 crystals without moments, the electronic permittivity was typically 2% from the measured one, and at worst 35% too low."}, "notes": ["The indices and the reflectance, at normal incidence, hold well below the gap and above the vibrations, and the polarisability is by Clausius and Mossotti's relation. A single permittivity is a mean over directions, and the single index and the reflectance follow from the mean electronic permittivity. The principal indices are listed lowest first, and the birefringence is their spread.", "Tensors have x along a and y in the plane of a and b, and a Born tensor is that of the atom at its site's listed position, with a row for each direction of the field.", "The structure's stability wasn't tested in HSE06.", "The values leave out spin–orbit coupling.", "The remaining notes are on the crystal's structure and ground state.", "The gap in r²SCAN is typically 20 to 30% too narrow, by our tests."], "structure": {"cell": {"a": 3.541, "c": 21.426}, "sites": [["Au", "3a", 0, 0, 0], ["Al", "3b", 0, 0, 0.5], ["S", "6c", 0, 0, 0.1074]], "relaxed_in": "r²SCAN", "starting_structure": "a calculated one from the Open Quantum Materials Database"}, "values": {"electronic_permittivity": 6.63, "refractive_index": 2.58, "principal_refractive_indices": [2.463, 2.463, 2.787], "birefringence": 0.324, "reflectance_below_the_gap": 0.194, "electronic_polarisability_Å3_per_formula_unit": 12.1, "electronic_permittivity_tensor": [[6.07, 0, 0], [0, 6.07, 0], [0, 0, 7.77]], "born_charges_e": [{"site": "Au", "mean": 0.44, "tensor": [[0.24, 0, 0], [0, 0.24, 0], [0, 0, 0.83]]}, {"site": "Al", "mean": 3.16, "tensor": [[3.42, 0, 0], [0, 3.42, 0], [0, 0, 2.63]]}, {"site": "S", "mean": -1.8, "tensor": [[-1.83, 0, 0], [0, -1.83, 0], [0, 0, -1.73]]}]}, "ground_state": {"method": "r²SCAN", "program": "dft", "energy_above_hull_meV_per_atom": 0, "magnetic_order": "none"}, "notes_on_the_results": {"notes": ["The field's first k-mesh was too coarse, so HSE06's response is from a finer one."]}, "run_times": {"this_property": ["HSE06 single point (4 atoms, 64 k-points): 6 s on 16 vCPUs (AMD EPYC).", "HSE06 DFPT permittivity and Born charges with their ground state, 2 runs (4 atoms): 3.0 min (64 k-points) and 7.0 min (256 k-points, 256-point k-mesh for the field's response in a reduced basis, 1,536-point k-mesh for the sum of the electric susceptibility, 48-point k-mesh for the exact exchange in that response) on 16 vCPUs.", "Together these used 2.7 vCPU-hours."]}}